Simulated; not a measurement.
{"formula": "C19H14IN", "space_group": "P-1", "property": "refractive index and optical absorption", "method": {"name": "r²SCAN+rVV10 by independent particles, moved to HSE06's gap, without excitons, local fields, phonons or spin–orbit coupling", "program": "dft", "known_error": "In our tests on three crystals of molecules or rare-gas atoms the refractive index was 6 to 9% too high, partly because their relaxed cells are denser than the measured ones."}, "notes": ["Local fields, which are strong in a molecule or a molecular ion, would lower the index most along its bonds, and can halve the birefringence. If p, d or f levels of I form a band edge, spin–orbit coupling mixes them, which can brighten a weak or forbidden transition, though not one that parity forbids, and can shrink the spread between polarisations.", "The onsets rest on HSE06's gap, which is too narrow in such crystals, and leave out excitons, which lower a real edge and so take back much of that error, or reverse it. In our two tests, that gap lay 0.3 and 0.4 eV above the measured edge of absorption.", "Coordinates of k are in the reciprocal axes of the conventional cell.", "The remaining notes are on the crystal's structure and ground state.", "In a crystal of molecules, the gap in r²SCAN+rVV10 was typically 35 to 45% narrower than by G₀W₀ in our tests."], "values": {"refractive_index_at_long_wavelengths": 1.94, "electronic_permittivity": 3.75, "refractive_index_at_589_nm": 2.05, "refractive_index_at_589_nm_by_polarisation": {"at 57° from c": 1.71, "at 24° from a": 2.12, "at 29° from b": 2.28}, "birefringence_at_long_wavelengths": 0.416, "birefringence_at_589_nm": 0.572, "abbe_number": 8.3, "onset_of_direct_absorption_at_1_per_μm_eV": 3.02, "onset_above_band_gap_eV": 0.01, "onset_of_direct_absorption_at_10_per_μm_eV": 3.03, "direct_absorption_at_589_nm_per_μm": 0, "efficiency_of_an_ideal_solar_cell_0.5_μm_thick_by_direct_absorption_percent": 4.3}, "structure": {"cell": {"a": 9.258, "b": 9.5, "c": 10.217, "alpha": 111.69, "beta": 115.79, "gamma": 93.29}, "sites": [["C", "2i", 0.0131, 0.227, 0.2901], ["C", "2i", 0.0525, 0.204, 0.8207], ["C", "2i", 0.049, 0.5415, 0.7427], ["C", "2i", 0.0406, 0.3452, 0.2489], ["C", "2i", 0.0818, 0.7507, 0.1597], ["C", "2i", 0.1038, 0.7798, 0.6594], ["C", "2i", 0.1137, 0.3094, 0.7807], ["C", "2i", 0.0999, 0.6188, 0.1858], ["C", "2i", 0.1721, 0.5485, 0.6961], ["C", "2i", 0.1945, 0.6694, 0.6532], ["C", "2i", 0.2419, 0.3182, 0.7406], ["C", "2i", 0.2669, 0.4337, 0.6975], ["C", "2i", 0.3319, 0.0815, 0.6187], ["C", "2i", 0.3433, 0.2041, 0.7539], ["C", "2i", 0.3363, 0.1054, 0.1847], ["C", "2i", 0.4344, 0.9806, 0.6373], ["C", "2i", 0.4416, 0.879, 0.0745], ["C", "2i", 0.4565, 0.2216, 0.9077], ["C", "2i", 0.4502, 1.0004, 0.2091], ["H", "2i", 0.0845, 0.1407, 0.2842], ["H", "2i", 0.1015, 0.1067, 0.8332], ["H", "2i", 0.1248, 0.8714, 0.6256], ["H", "2i", 0.1317, 0.3498, 0.2099], ["H", "2i", 0.159, 0.8061, 0.1287], ["H", "2i", 0.1854, 0.5485, 0.1773], ["H", "2i", 0.2431, 0.0648, 0.4981], ["H", "2i", 0.2863, 0.6763, 0.6155], ["H", "2i", 0.2066, 0.0368, 0.1026], ["H", "2i", 0.3476, 0.1871, 0.2989], ["H", "2i", 0.3532, 0.8632, 0.9544], ["H", "2i", 0.4246, 0.8867, 0.5304], ["H", "2i", 0.3639, 0.1741, 0.129], ["H", "2i", 0.4661, 0.3169, 1.0134], ["N", "2i", 0.0189, 0.4187, 0.7779], ["I", "2i", 0.4569, 0.4496, 0.6391]], "relaxed_in": "r²SCAN+rVV10", "starting_structure": "a measured one from the Crystallography Open Database"}, "ground_state": {"method": "r²SCAN+rVV10", "program": "dft", "energy_above_hull_meV_per_atom": 210, "magnetic_order": "none"}, "notes_on_the_results": {"notes": ["Every transition is moved up by 0.60 eV, which makes the least direct gap 3.02 eV, as in HSE06. That is also its band gap.", "The transition across r²SCAN+rVV10's least direct gap, at the zone-boundary point k = (0, 0.5, 0), is weak: its Kane energy 2|p|²/m is 0.95 eV, as a mean over polarisations. The first transition at that point whose mean Kane energy is 1 eV or more lies 1.34 eV higher. But absorption is strong just above that gap, so the transition across the least direct gap doesn't describe the edge.", "Some polarisation reaches 1 per μm at 3.02 eV, and at 4.13 eV all of them do, a spread of 1.11 eV. The first polarisation lies at 35° from c and the last at 64° from b, 78° apart.", "Up to 10 eV, the mean ε₂, smoothed by 0.1 eV, has peaks of 2.5 at 3.1 eV, 2.4 at 4.2 eV, 5.2 at 5.1 eV and 2.0 at 7.8 eV.", "Sunlight (AM1.5G) offers 1.8 mA/cm² above the band gap of 3.02 eV, of which a film 500 nm thick on a mirror, with no reflection at its front, absorbs 1.7. With only the radiative loss of a perfect absorber with that gap, a film's efficiency would be 4.3%."]}, "run_times": {"this_property": ["HSE06 single point with band energies (70 atoms, 12 k-points, bands at 7 k-points): 46 s on 32 vCPUs (Intel Xeon).", "r²SCAN+rVV10 single point with independent-particle optics (70 atoms, 3×3×3 k-mesh, 285 bands, k·p interpolation between the k-points): 2.2 min on 16 vCPUs (Intel Xeon).", "r²SCAN+rVV10 single point with independent-particle optics (70 atoms, 3×3×3 k-mesh, 1 k-point for the optics, 91 empty bands): 37 s on 16 vCPUs (AMD EPYC).", "Together these used 69 vCPU-minutes."]}}